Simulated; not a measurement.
{"guest": "Ru", "face": "δ-Ni₂Si(100)", "about": "Ru in place of Si, from the face inwards. That bears on whether it gathers at the face of a growing film of Ni2Si, or is buried in it. The face was cut from the crystal with a = 5.02, b = 3.71, c = 7.04 Å, with Ni outermost.", "method": "Plane-wave PAW DFT in VASP 6.6.1, with its usual datasets at 450 eV. rev-vdW-DF2 made the structures, from the proposals of the learned potential PET-MAD. RPBE, BEEF-vdW and r²SCAN+rVV10 are single points on those, with all lengths scaled to each one's own lattice. The face is an ideal one, in a small cell with no other defect, and energies are electronic unless they say otherwise. The slab is Ni40Si20, 11.9 Å thick with its lowest 24 atoms held, in a cell of 0.52 nm² by 25.6 Å. Its k-mesh is 3×3 for structures and 4×5 shifted for energies, which are extrapolated from a Gaussian smearing of 0.2 eV, and have a dipole correction. The slab's runs have no spin, and each state was tested for a magnet from one start in rev-vdW-DF2. As the clean slab relaxed, an atom moved by 0.44 Å from the ideal cut. Against rev-vdW-DF2's, lengths are +1.2% in RPBE, +0.7% in BEEF-vdW, -0.9% in r²SCAN+rVV10. The guest is counted from solid Ru, and the atom that it replaces from solid Si, which needn't be in equilibrium with this compound.", "search": "One Si atom was replaced in each of 3 of its planes. At each site, PET-MAD relaxed 32 starts up to 1.5 Å off the site, and DFT the lowest one or two that stayed within 2.4 Å of it and left the other atoms on theirs. Any structure in which whole planes of the film had slid was set aside, even if lower, since these values are for the unfaulted film. The guest may be lower between the atoms, on top of the face, or where a neighbour has filled the site, none of which is sought here, and nor is any barrier.", "known_errors": ["Our check against measurements, mostly quoted ones, had only lone atoms in pure metals, with no halogen and only two on a lattice site. It added the interstitials' zero-point energies. For the deepest H's energy against the enthalpy of solution in the bulk, in 14 cases (H), rev-vdW-DF2 was off by a mean 0.11 eV (24% of their mean size), and by 21% in the changes between them, which met our mark. The first figure is 42% in RPBE, 52% in BEEF-vdW and 23% in r²SCAN+rVV10. For the face's state against the deepest, beside the enthalpy of segregation, in 15 cases (C, S, Si and H), rev-vdW-DF2 was off by a mean 0.29 eV (23% of their mean size), and by 56% in the changes between them, which missed our mark. The first figure is 25% in RPBE, 25% in BEEF-vdW and 30% in r²SCAN+rVV10. Those on a lattice site were off by 0.70 eV (50%) and 0.75 eV (79%), against measurements that we had marked beforehand as weak.", "In random samples, the differences between a case's states and tops moved by a mean 0.01 eV (1% of their mean size) and at most 0.10 eV, in 174 cases, with two more k-points each way in rev-vdW-DF2. Lone atoms' formation energies then moved by a mean 0.01 eV (1% of their mean size) and at most 0.14 eV, in 171 cases. The Bader charges' grid wasn't tested.", "Our DFT code, a second code with its own datasets, differed on the energies between states and tops by a mean 0.02 eV (1% of their mean size) and at most 0.14 eV, in 122 cases, and in r²SCAN+rVV10 by a mean 0.02 eV (1% of their mean size) and at most 0.15 eV, in 122 cases. It didn't repeat the formation energies.", "On lattice sites, a larger slab moved those differences in rev-vdW-DF2 by a mean 0.11 eV (13% of their mean size) and at most 0.53 eV, in 18 cases, and the formation energies by a mean 0.09 eV (5% of their mean size) and at most 0.59 eV, in 20 cases.", "Between the atoms, a larger slab moved those differences in rev-vdW-DF2 by a mean 0.08 eV (4% of their mean size) and at most 0.37 eV, in 9 cases, and the formation energies by a mean 0.05 eV (4% of their mean size) and at most 0.20 eV, in 9 cases.", "With three times the starts, on the same potential, 1 of 119 states and 1 of 15 tops were new or over 0.05 eV lower."], "sites": [{"site_under_the_outermost_atoms_Å": 0.6, "the_guest_lies": "in the site", "formation_energy_eV": {"rev-vdW-DF2": 2.84, "RPBE": 2.72, "BEEF-vdW": 2.73, "r²SCAN+rVV10": 3.07, "range": "0.35 eV, 12% of their mean size", "signs": "agree"}, "energy_over_that_at_3.5_Å_eV": {"rev-vdW-DF2": -0.31, "RPBE": -0.32, "BEEF-vdW": -0.37, "r²SCAN+rVV10": -0.34, "range": "0.06 eV, 18% of their mean size", "signs": "agree"}, "in_rev-vdW-DF2": {"move_off_the_site_Å": 0.62, "height_over_the_clean_face's_outermost_atoms_Å": -1.22, "nearest_neighbours_Å": {"Ni": [2.38, 2.38, 2.43, 2.43, 2.44, 2.51, 2.51, 2.56, 2.64], "Si": [2.58]}, "bader_charge_e": -0.14, "largest_move_of_a_film_atom_Å": 0.36, "it_and_its_neighbours_Å": "Ru 0.00 0.00 -1.22; Ni 0.33 2.28 -0.62; Ni 2.07 -1.02 -0.63; Ni -0.18 -2.13 -0.07; Ni -1.86 1.06 -0.07; Ni -2.16 -1.14 -1.11; Ni -1.37 1.74 -2.40; Ni 0.66 -2.11 -2.40; Ni 2.20 1.16 -1.83; Si -1.42 -0.75 -3.24; Ni 0.52 0.27 -3.79"}}, {"site_under_the_outermost_atoms_Å": 3.1, "the_guest_lies": "in the site", "formation_energy_eV": {"rev-vdW-DF2": 3.08, "RPBE": 2.86, "BEEF-vdW": 2.9, "r²SCAN+rVV10": 3.29, "range": "0.43 eV, 14% of their mean size", "signs": "agree"}, "energy_over_that_at_3.5_Å_eV": {"rev-vdW-DF2": -0.07, "RPBE": -0.18, "BEEF-vdW": -0.2, "r²SCAN+rVV10": -0.13, "range": "0.13 eV, 90% of their mean size", "signs": "agree"}, "in_rev-vdW-DF2": {"move_off_the_site_Å": 0.23, "height_over_the_clean_face's_outermost_atoms_Å": -2.9, "nearest_neighbours_Å": {"Ni": [2.37, 2.45, 2.45, 2.49, 2.49, 2.5, 2.54, 2.59, 2.64, 2.64], "Si": [2.45]}, "bader_charge_e": -0.18, "largest_move_of_a_film_atom_Å": 0.73, "it_and_its_neighbours_Å": "Ru 0.00 0.00 -2.90; Ni 2.09 1.10 -3.11; Si 1.24 0.66 -0.89; Ni -0.33 -2.23 -3.85; Ni -2.03 0.99 -3.85; Ni 1.04 -1.87 -1.64; Ni -0.96 1.92 -1.64; Ni -0.75 -0.40 -0.54; Ni -2.20 -1.16 -2.40; Ni -0.38 -0.20 -5.45; Ni 1.90 -1.11 -4.36; Ni 0.15 2.19 -4.36"}}, {"site_under_the_outermost_atoms_Å": 3.5, "the_guest_lies": "in the site", "formation_energy_eV": {"rev-vdW-DF2": 3.15, "RPBE": 3.05, "BEEF-vdW": 3.1, "r²SCAN+rVV10": 3.42, "range": "0.37 eV, 12% of their mean size", "signs": "agree"}, "in_rev-vdW-DF2": {"move_off_the_site_Å": 0.24, "height_over_the_clean_face's_outermost_atoms_Å": -3.76, "nearest_neighbours_Å": {"Ni": [2.4, 2.43, 2.43, 2.44, 2.45, 2.45, 2.49, 2.58, 2.58, 2.58], "Si": [2.77]}, "bader_charge_e": -0.09, "largest_move_of_a_film_atom_Å": 0.22, "it_and_its_neighbours_Å": "Ru 0.00 0.00 -3.76; Ni 2.12 1.12 -3.65; Ni 1.50 -1.55 -4.88; Ni -0.43 2.12 -4.88; Ni -0.36 -0.19 -1.35; Ni -2.04 1.04 -2.89; Ni -0.29 -2.27 -2.89; Ni -2.13 -1.13 -4.37; Ni -0.38 -0.20 -6.30; Ni 1.91 -1.07 -2.40; Ni 0.20 2.18 -2.40; Si 1.59 0.84 -5.87"}}], "doubts": ["Some of these results are doubtful; see the notes after them."], "notes_on_the_results": {"doubts": ["The clean slab may be a magnet, as its test with spin gave no usable energy.", "The state at 3.1 Å has a whole plane of the film shifted sideways by 0.3 Å, so its energy may depend on the slab's size.", "The state at 3.5 Å isn't the lowest that was found. A structure with one of the film's atoms moved by over 1.5 Å lies 0.29 eV lower, in rev-vdW-DF2 on the structures' mesh, and such structures weren't sought for themselves."]}, "run_times": ["rev-vdW-DF2 single points on a crystal at several volumes in VASP, 3 runs (2 to 12 atoms): 370 to 1,033 s each on 16 vCPUs (AMD EPYC).", "RPBE single points on a crystal at several volumes in VASP, 3 runs (2 to 12 atoms): 23 to 621 s each on 16 vCPUs (AMD EPYC).", "BEEF-vdW single points on a crystal at several volumes in VASP, 3 runs (2 to 12 atoms): 384 to 1,097 s each on 16 vCPUs (AMD EPYC).", "r²SCAN+rVV10 single points on a crystal at several volumes in VASP, 3 runs (2 to 12 atoms): 132 to 1,146 s each on 16 vCPUs (AMD EPYC).", "a search with the learned potential PET-MAD, 4 runs (60 atoms): 59 to 83 s each on 16 vCPUs (AMD EPYC).", "rev-vdW-DF2 relaxation of a slab in VASP, with the learned potential PET-MAD choosing the steps, 7 runs (60 atoms): 563 to 1,276 s each on 16 vCPUs (AMD EPYC, Intel Xeon).", "rev-vdW-DF2 single point on a slab in VASP, with Bader's charges by critic2, 4 runs (60 atoms): 460 to 856 s each on 16 vCPUs (AMD EPYC, Intel Xeon).", "RPBE, BEEF-vdW and r²SCAN+rVV10 single points on a slab in VASP, 4 runs (60 atoms): 3,239 to 3,861 s each on 16 vCPUs (AMD EPYC, Intel Xeon).", "rev-vdW-DF2 test for spin in VASP, 4 runs (60 atoms): 4,665 to 9,209 s each on 16 vCPUs (AMD EPYC)."]}